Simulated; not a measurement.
{"formula": "Fr2MnBr6", "space_group": "Fm-3m", "property": "orbital make-up of the electronic states", "method": {"name": "r²SCAN+U+rVV10 (U = 1.7 eV on Mn), with Löwdin's projections of the states", "program": "our DFT code", "known_error": "In our tests on eleven compounds of Cr to Ni, VASP's U, which acts on other orbitals than our DFT code's, gave the d states 1 to 9 points more of the valence edge, in one made the lowest empty state another band's, and moved the d states' centre up by up to 0.4 eV and the anion's p down by up to 0.6 in the five where those were compared, while another choice of orbitals often changes a share by 10 to 60% of itself."}, "notes": ["Our DFT code projects the states on free atoms' orbitals, made orthogonal by Löwdin's method, and our own script averages over energy, so counts and shares are approximate.", "A shell's centre is the mean energy of the middle 80% of its filled states, over all its element's atoms, and its marks are the means around their 10% and 90% points. Its count includes its share of the bonds, so a formally empty shell has one too.", "Energies are from the valence-band top, and states are counted down to −12 eV, or −17 for Br 4p. A shell may have gaps between its marks, so its centre is a mean and needn't be a level. Weight in a distant band can pull a mark far out, and the centre too.", "The U lowers the filled states of the shell that it acts on and raises the empty ones, so these figures depend on its size.", "The shares of the highest filled and the lowest empty state are means over any states that are degenerate with them. Those within 0.3 eV can differ, since a flatter band nearby can outweigh that state.", "The rest of the states lies in shells that aren't named, such as most elements' outer s, or in no orbital, as between the atoms. Most metals' empty p shells aren't projected on, so their neighbours' counts and shares take in part of that weight.", "These states are calculated without spin–orbit coupling, which would split Br 4p.", "The remaining notes are on the crystal's structure and ground state.", "Nearly all the compounds of Fr from which the hull is built are copies of like elements' compounds, so a missing competing phase is likelier than usual.", "In our tests on five chlorides and bromides, the gap in r²SCAN with a U was up to 1.5 eV too narrow.", "r²SCAN+U+rVV10 can choose the wrong magnetic order, or give one to a crystal that really has none."], "values": {"filled_shells": {"Mn 3d": {"electrons_per_atom": 5.1, "centre_eV": -3.92, "lower_mark_eV": -4.4, "upper_mark_eV": -1.9}, "Br 4p": {"electrons_per_atom": 5.5, "centre_eV": -1.38, "lower_mark_eV": -3.3, "upper_mark_eV": -0.3}}, "shares_within_0.3_eV_of_the_valence_band_top_percent": {"Br 4p": 99, "the rest": 1}, "shares_within_0.3_eV_of_the_conduction_band_bottom_percent": {"Br 4p": 72, "Mn 3d": 26, "the rest": 2}, "shares_of_the_highest_filled_state_percent": {"Br 4p": 100}, "shares_of_the_lowest_empty_state_percent": {"Br 4p": 71, "Mn 3d": 27, "the rest": 2}}, "structure": {"cell": {"a": 10.704}, "sites": [["Fr", "8c", 0.25, 0.25, 0.25], ["Mn", "4a", 0, 0, 0], ["Br", "24e", 0.2326, 0, 0]], "relaxed_in": "r²SCAN+U+rVV10 (U = 1.7 eV on Mn)", "starting_structure": "a guess, made by putting other elements into another crystal's structure, with its cell estimated from like compounds, by learned potentials and a fit to DFT's volumes"}, "ground_state": {"method": "r²SCAN+U+rVV10", "program": "our DFT code", "energy_above_hull_meV_per_atom": 34, "magnetic_order": "antiferromagnetic"}, "run_times": {"this_property": ["Our DFT code, r²SCAN+U+rVV10 single point with density of states (18 atoms, 5×5×5 k-mesh, 9×9×9 k-mesh for the density of states, spin-polarised): 2.0 min on 16 vCPUs (Intel Xeon)."]}}